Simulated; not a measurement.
{"formula": "Sr3YFe2O9", "space_group": "P-3m1", "property": "magnetic ground state among collinear orders", "method": {"name": "r²SCAN+U (U = 2.5 eV on Fe)", "program": "dft", "known_error": "On oxides and halides with a U in our tests, it told rightly whether a magnet has a net moment or is an antiferromagnet in 158 of 184, missed measured ordered moments by 0.3 μB on average, and gave an order to 10 of 11 that really have none. Its competing phases and elements may have used any of our builds. Put on one zero, their energies agreed within 0.13 meV per atom in nine of ten, but about one magnetic run in fifty ended in another state."}, "notes": ["The moments are spins alone, and a site's is that within a sphere whose radius is about 0.4 of its atom's shortest bond.", "The polarisation is averaged over about 0.1 eV."], "caution": "Some of these results are doubtful; see the notes after them.", "structure": {"cell": {"a": 5.587, "c": 6.997}, "sites": [["Sr", "1a", 0, 0, 0], ["Sr", "2d", "1/3", "2/3", 0.3046], ["Y", "1b", 0, 0, 0.5], ["Fe", "2d", "1/3", "2/3", 0.8387], ["O", "3e", 0.5, 0, 0], ["O", "6i", 0.1764, 0.8236, 0.6897]], "relaxed_in": "r²SCAN+U (U = 2.5 eV on Fe)", "starting_structure": "a calculated one from the Alexandria database"}, "values": {"magnetic_order": "ferromagnetic", "kind_of_order_is_decided_in_this_method": true, "net_moment_μB_per_formula_unit": 7.0, "magnetisation_T": 0.43, "site_moments_μB": {"Fe": 3.16}, "spin_polarisation_at_fermi_level_percent": 100, "whole_band_gap_of_the_insulating_spin_eV": 1.62, "list_of_orders": [{"order": "parallel spins", "energy_meV_per_magnetic_atom": 0}, {"order": "spins opposed in 1/6 of the Fe–Fe pairs at 3.94 Å and 1/3 at 5.73 Å", "energy_meV_per_magnetic_atom": 32}, {"order": "spins opposed in 1/3 of the Fe–Fe pairs at 3.94 Å and 2/3 at 5.73 Å", "energy_meV_per_magnetic_atom": 41}, {"order": "spins opposed in none of the Fe–Fe pairs at 3.94 Å and all at 5.73 Å", "energy_meV_per_magnetic_atom": 50}, {"order": "spins opposed in all of the Fe–Fe pairs at 3.94 Å and none at 5.73 Å", "energy_meV_per_magnetic_atom": 239}]}, "ground_state": {"method": "r²SCAN+U", "program": "dft", "energy_above_hull_meV_per_atom": 77}, "notes_on_the_results": {"notes": ["By their coarse meshes of k-points, the list's energies can be several meV off.", "The pairs that O bridges at over 140° are Fe–O–Fe at 3.94 Å (180°).", "This is the lowest state found from ten collinear starts. The list's distances and energies, per Fe, are from rougher runs with fewer k-points, on the structure relaxed from parallel spins. With the two compared states relaxed and with the full k-points, the best other state of short period (spins opposed in 1/3 of the pairs at 3.94 Å and 2/3 at 5.73 Å) lies 35 meV per Fe higher. An order that turns over less often, as with two layers up and two down, or unevenly, as with one spin in four, lies closer to parallel spins, at +24 meV per Fe with the full k-points, but isn't counted as the best other state. The list leaves out further states, from +93 up.", "The Fe ions lie on a symmetry axis and, by a rough count from the net moment, may have their d level partly filled, and no run started from a Jahn–Teller distortion that alternates from ion to ion. So r²SCAN+U could have missed a gap that needs such a distortion, or an order of the orbitals or charges.", "The electrons with a U may settle in several states, and this is the lowest that a search found in this cell.", "It is a half-metal, with its gap in the minority spin.", "The crystal comes out as a metal with its U, which suits insulators: a U favours moments, and an order of charges or orbitals that would open a gap can be missed."]}}